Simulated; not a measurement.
{"formula": "La3TaO7", "space_group": "Cmcm", "property": "Seebeck coefficient against doping and temperature", "of": {"carriers": "holes"}, "method": {"name": "Boltzmann equation at a constant relaxation time, on HSE06's bands with spin–orbit coupling, as our own script fitted them to its levels and r²SCAN's", "program": "The DFT code and BoltzTraP2 26.3.1", "known_error": "In our only tests with gaps over 1 eV in r²SCAN, on three oxides and TiCoSb, whose gaps reach 2.2 eV, it fell short of all 14 measured coefficients, typically by a third."}, "notes": ["BoltzTraP2 interpolated the bands from 155 k-points that symmetry leaves distinct, and misses further points near the edges by about 1 meV.", "Each mass is that of one parabolic band with as many holes and the same conductivity or Seebeck coefficient.", "The values without an axis are for grains of all orientations side by side.", "While one sign of carrier conducts, the coefficient depends on how the relaxation time changes with energy, and not on its length. The second set of values has scattering in proportion to the density of states, which in doped crystals missed measurements by more, nearly always falling short, and sometimes had the wrong sign.", "The highest power factor is sought among the dopings of 10¹⁷ to 10²¹ per cm³ that give the coefficient the carriers' own sign, and leave the Fermi level within 0.5 eV of the gap.", "Doping only moves the Fermi level in the static crystal's bands, which is crude at 10²¹ per cm³. Phonon drag and polarons are left out, and whether the crystal can be so doped or so heated isn't calculated.", "The remaining notes are on the crystal's structure and ground state.", "A crystal with this formula and space group has been made, but this one began from another, predicted structure, and needn't have the same arrangement of atoms.", "In a wide-gap oxide of Ti, V, Nb, Ta, Mo or W, the gap in r²SCAN is typically 0 to 15% below the measured edge of absorption, by our tests."], "caution": "The crystal's structure or ground state is in some doubt; see the notes after the results.", "values": {"net_doping_per_cm3": [1e+18, 1e+19, 1e+20, 1e+21], "seebeck_coefficient_microvolt_per_K": {"300 K": [637, 439, 243, 79], "600 K": [715, 516, 319, 132], "900 K": [761, 563, 365, 172]}, "seebeck_coefficient_with_scattering_by_density_of_states_microvolt_per_K": {"300 K": [600, 402, 207, 28], "600 K": [665, 467, 269, 74], "900 K": [710, 511, 313, 116]}, "seebeck_coefficient_by_axis_microvolt_per_K": {"a": {"300 K": [635, 437, 241, 75], "600 K": [709, 511, 313, 124], "900 K": [752, 554, 356, 162]}, "b": {"300 K": [657, 459, 265, 105], "600 K": [743, 545, 348, 158], "900 K": [785, 587, 389, 194]}, "c": {"300 K": [628, 429, 233, 60], "600 K": [706, 508, 311, 131], "900 K": [766, 567, 370, 184]}}, "conductivity_over_relaxation_time_1e18_per_ohm_m_s": {"300 K": [0.013, 0.13, 1.3, 11], "600 K": [0.01, 0.1, 1.0, 8.5], "900 K": [0.0072, 0.072, 0.71, 6.0]}, "conductivity_over_relaxation_time_by_axis_1e18_per_ohm_m_s": {"a": {"300 K": [0.028, 0.28, 2.8, 23], "600 K": [0.021, 0.21, 2.1, 17], "900 K": [0.014, 0.14, 1.4, 12]}, "b": {"300 K": [0.0058, 0.058, 0.58, 6.4], "600 K": [0.0055, 0.055, 0.55, 5.2], "900 K": [0.0043, 0.043, 0.43, 3.9]}, "c": {"300 K": [0.0063, 0.063, 0.62, 4.5], "600 K": [0.0045, 0.044, 0.43, 3.4], "900 K": [0.003, 0.03, 0.3, 2.5]}}, "fermi_level_below_the_valence_band_top_eV": {"300 K": [-0.13, -0.07, -0.01, 0.1], "600 K": [-0.32, -0.2, -0.08, 0.07], "900 K": [-0.54, -0.36, -0.18, 0.01]}, "conductivity_mass_in_electron_masses": {"300 K": [2.1, 2.1, 2.1, 2.5], "600 K": [2.7, 2.7, 2.8, 3.3], "900 K": [3.9, 3.9, 4.0, 4.7]}, "seebeck_mass_in_electron_masses": {"300 K": [3.0, 3.0, 3.0, 2.7], "600 K": [2.8, 2.8, 2.8, 2.6], "900 K": [2.6, 2.6, 2.6, 2.5]}, "highest_power_factor_over_relaxation_time_1e10_W_per_m_K2_s": {"300 K": 9.4, "600 K": 16, "900 K": 18}, "doping_at_that_power_factor_per_cm3": {"300 K": 3e+20, "600 K": 5e+20, "900 K": 8e+20}, "seebeck_coefficient_at_that_power_factor_microvolt_per_K": {"300 K": 154, "600 K": 180, "900 K": 190}, "gap_of_these_bands_eV": 5.13}, "structure": {"cell": {"a": 7.731, "b": 11.073, "c": 7.825}, "sites": [["La", "4a", 0, 0, 0], ["La", "8g", 0.2345, 0.2661, 0.25], ["Ta", "4b", 0, 0.5, 0], ["O", "4c", 0, 0.1333, 0.25], ["O", "4c", 0, 0.4513, 0.25], ["O", "4c", 0, 0.8715, 0.25], ["O", "16h", 0.1884, 0.3789, 0.5264]], "relaxed_in": "r²SCAN", "starting_structure": "a guess, made by putting other elements into another crystal's structure, and relaxing or resizing it with learned potentials"}, "ground_state": {"method": "r²SCAN", "program": "dft", "energy_above_hull_meV_per_atom": 6, "magnetic_order": "none"}, "notes_on_the_results": {"notes": ["The bands are r²SCAN's, corrected by a fit to HSE06's own levels at 38 k-points. Near the edges the fit misses a point that is left out of it by about 4 meV, on average.", "The bands have a gap of 5.13 eV, against a gap of 4.07 eV in r²SCAN with spin–orbit coupling. HSE06 places f bands only roughly, so these results would be unreliable if the narrow f bands of La lay near a band edge, which this calculation doesn't tell.", "Within 0.3 eV of their top, the valence bands have maxima at the zone-boundary point k = (0, 1, 0) (one valley), at the zone-boundary point k = (0, 1, 0.5) (one valley, 0.11 eV lower), at a point near k = (0.37, 0, 0) (2 valleys, 0.15 eV lower) and at a point near k = (0.42, 0.02, 0.5) (2 valleys, 0.22 eV lower). Here k is in the reciprocal axes of the conventional cell. Valleys with a barrier of under 15 meV between them count as one.", "The remaining notes are on the crystal's structure and ground state.", "The crystal lies 6 meV per atom above another structure of this formula, one from the Materials Project in space group Cmcm too but with its atoms arranged differently."]}, "run_times": {"this_property": ["r²SCAN+SOC single point with band energies, 6 runs (22 atoms, 36 k-points): from 17 s (bands at 9 k-points) to 65 s (bands at 64 k-points) on 16 vCPUs (AMD EPYC), summing to 4.0 min.", "Gaussian-process model of a hybrid's correction to the bands, 3 runs: 1 to 2 s each on 4 vCPUs (AMD EPYC), summing to 5 s.", "HSE06+SOC single point with band energies, 5 runs (22 atoms, 3×3×3 k-mesh, bands at 6 k-points, light settings): 97 s to 1.8 min each on 32 vCPUs (AMD EPYC), summing to 8.5 min.", "BoltzTraP2, band interpolation and Boltzmann transport (22 atoms, 23 bands, 155 irreducible k-points): 6 s on 4 vCPUs (AMD EPYC).", "BoltzTraP2, band interpolation and search for valleys (22 atoms, 23 bands, 155 irreducible k-points): 3 s on 4 vCPUs (AMD EPYC).", "Together these used 5.6 vCPU-hours."]}}